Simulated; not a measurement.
{"formula": "CaYSc2S4", "space_group": "P2/m", "property": "plasma frequency and Fermi velocity", "method": {"name": "r²SCAN", "program": "The DFT code and BoltzTraP2 26.3.1", "known_error": "In our tests on 28 metals, its plasma frequencies missed the measured ones by 13% in the median and were mostly too high, most of all in the magnets Fe and FeSn, at 1.7 and 2.6 times the measured."}, "notes": ["BoltzTraP2 interpolated the bands from 15392 irreducible k-points. The sums over the Fermi surface are at 300 K, without spin–orbit coupling. The plasma frequency is Drude's, unscreened. All electrons are taken to have one mean free path λ, which isn't calculated. Correlations that make electrons heavier are left out."], "structure": {"cell": {"a": 6.61, "b": 3.804, "c": 6.613, "beta": 109.26}, "sites": [["Ca", "1a", 0, 0, 0], ["Y", "1e", 0.5, 0.5, 0], ["Sc", "1f", 0, 0.5, 0.5], ["Sc", "1g", 0.5, 0, 0.5], ["S", "2m", 0.2453, 0, 0.7341], ["S", "2n", 0.2568, 0.5, 0.2669]], "relaxed_in": "r²SCAN", "starting_structure": "a calculated one from the Alexandria database"}, "values": {"plasma_frequency_eV": 4.69, "rms_fermi_velocity_1e5_m_per_s": 6.03, "resistivity_times_mean_free_path_1e-16_ohm_m2": 14.4, "lowest_plasma_frequency_eV": 4.51, "highest_plasma_frequency_eV": 4.94, "resistivity_times_mean_free_path_along_best_axis_1e-16_ohm_m2": 13.3, "resistivity_times_mean_free_path_along_worst_axis_1e-16_ohm_m2": 15.3}, "ground_state": {"method": "r²SCAN", "program": "dft", "energy_above_hull_meV_per_atom": 37, "magnetic_order": "none"}, "notes_on_the_results": {"notes": ["The plasma frequency is 4.94 eV along b, 4.62 at 14° from [10−1] and 4.51 at 14° from [101], with a root mean square of 4.69. On their own k-mesh, these sums have 0.45 states per eV and atom at the Fermi level.", "The resistivity times λ is 13.3 × 10⁻¹⁶ Ω m² along b, 14.7 at 14° from [10−1] and 15.3 at 14° from [101], with a harmonic mean of 14.4."]}, "run_times": {"this_property": ["r²SCAN single point with band energies, 19 runs (8 atoms, 250 k-points): from 7 s (bands at 134 k-points) to 30 s (bands at 2,565 k-points) on 16 vCPUs (AMD EPYC), summing to 5.7 min.", "BoltzTraP2, band interpolation and Boltzmann transport, 4 runs (8 atoms, 5 bands): from 6 s (134 irreducible k-points) to 49 s (2,610 irreducible k-points) on 4 vCPUs (AMD EPYC), summing to 70 s.", "BoltzTraP2, band interpolation and Boltzmann transport, 2 runs (8 atoms, 5 bands): 2.5 min (7,514 irreducible k-points) and 14 min (15,392 irreducible k-points) on 32 vCPUs.", "Together these used 10 vCPU-hours."]}}